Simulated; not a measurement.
{"material": "amorphous Ta₀.₈Y₀.₂O₂.₃ on monolayer WS₂", "family": "amorphous insulators on monolayer channels", "design": {"channel": "WS2", "host": "Ta", "guest": "Y", "share": 0.2, "nitrogen": 0}, "what": "one periodic stack of amorphous Ta₀.₈Y₀.₂O₂.₃ and monolayer WS₂, with two interfaces", "formula": "Ta27W12Y7H8O82S24", "method": "A stack is periodic, with one perfect trigonal prismatic sheet of 12 formula units between the two faces of a film of the insulator. The film was melted and quenched alone by the learned potential PET-MAD, with every mass set to 25 u, and four hydrogens on each face, which extra anions balance (two H₂O in an oxide). Restraints kept it within 21 Å, the anions apart, and each hydrogen on an anion near its face. That potential, with D3's dispersion, laid the sheet on the film and set the stack's height. Then r²SCAN+rVV10 relaxed its atoms for up to about eight steps at Γ, and r²SCAN at one other k-point lined up the sheet and the film's middle by the potentials at their atoms. The insulator's edges are medians over 6 cells of the glass alone, which PET-MAD quenched and r²SCAN relaxed. They are from PBE0 with 1/ε∞ of exact exchange, in one snapshot of PET-MAD's zero-point and 300 K vibrations. The sheet is cut from the 2H crystal, as r²SCAN+rVV10 relaxes that. Its edges are the free sheet's in HSE06, each moved as spin–orbit coupling moves r²SCAN's. The code is our DFT code, but for the crystal, the spin–orbit shifts and the glass's ε∞, which are VASP's.", "check_against_measurements": {"summary": "This method failed its check, against 20 barriers for holes by photoemission on MoS₂ and WS₂ of one or more layers. A change of insulator was 1.31 eV off (root mean square), where 0.5 was allowed and predicting no change gives 1.28. The values were 1.0 eV off, and the worst, one each of TiO₂ and ZnO, 2.5 eV. Three changes of channel on silica were 0.95 eV off, against 0.57. Six conduction edges by internal photoemission were from 0.4 eV too low to 1.4 eV too high. These figures are from before hydrogen was tethered to the anions in the melt. The channel's gap, which the barrier for electrons subtracts, is unchecked, as are the density, the permittivity and the bonds.", "properties": {}}, "caveats": ["The barriers rest on the dipoles of the film's faces, which the potential and the assumed amount of hydrogen set, and the standard errors leave that out. The potential feels no long-range field, and nothing keeps a film unpolarised. So a stack's barriers are for the film's middle, between faces whose own can differ by 2 eV. An insulator that is grown on a sheet may meet it quite differently, and its screening of the sheet's gap isn't included.", "A stack has a gap if r²SCAN gives it over 0.3 eV at its one k-point. The others are averaged in, and the mean is unsound if they are the majority.", "By our own rule, a cell is partly crystallised if its cations' strongest Bragg peak is over half a perfect crystal's. Glassy ones have 0.15 to 0.4 of it, and some lie between.", "The hybrid's gaps of these glasses can miss those of real films by about 2 eV either way. Silica's is 9.9 eV against a measured 8.9 (Afanas'ev and Stesmans, 2000).", "The quick quench leaves defects in some films, such as molecules of water, or silicon with under four anions."], "this_stack": {"electron_barrier_ev": 0.487, "hole_barrier_ev": 2.994, "r2scan_gap_at_one_k_point_ev": 2.193}, "mean_of_all_stacks": {"electron_barrier_ev": 1.006, "hole_barrier_ev": 2.474, "percent_with_a_gap": 100.0}, "partly_crystallised": false, "strongest_bragg_peak_of_the_cations": 0.193, "closest_pair_across_without_hydrogen": {"atoms": "S–O", "angstrom": 2.73}, "hydrogens_on_no_anion": 0, "oxygens_with_two_or_more_hydrogens": 0, "quench_ps": 13.8, "structure_from_learned_potential": {"lattice_angstrom": [[10.97, 0.0, 0.0], [-5.485, 9.5, 0.0], [0.0, 0.0, 25.023]], "sites_fractional": [["W", 0.1643, 0.6576, 0.0684], ["S", 0.8305, 0.3238, 0.0054], ["S", 0.8307, 0.3239, 0.1302], ["W", 0.3308, 0.9913, 0.0678], ["S", 0.9975, 0.6569, 0.0058], ["S", 0.9962, 0.6561, 0.1293], ["W", 0.1648, 0.158, 0.0674], ["S", 0.8309, 0.8235, 0.0047], ["S", 0.8317, 0.8254, 0.1298], ["W", 0.3312, 0.4911, 0.0684], ["S", 0.9988, 0.1591, 0.0049], ["S", 0.9975, 0.157, 0.1296], ["W", 0.4982, 0.8244, 0.0678], ["S", 0.1645, 0.4929, 0.0067], ["S", 0.1638, 0.4909, 0.1307], ["W", 0.4973, 0.3239, 0.068], ["S", 0.1643, 0.9909, 0.0052], ["S", 0.1636, 0.9912, 0.1297], ["W", 0.6646, 0.658, 0.0679], ["S", 0.3315, 0.3252, 0.0056], ["S", 0.3304, 0.3238, 0.1305], ["W", 0.8307, 0.9907, 0.0668], ["S", 0.4974, 0.6568, 0.006], ["S", 0.498, 0.6586, 0.1307], ["W", 0.6637, 0.1567, 0.0675], ["S", 0.3305, 0.824, 0.0058], ["S", 0.3312, 0.8252, 0.1304], ["W", 0.8296, 0.4895, 0.0677], ["S", 0.4969, 0.1572, 0.0052], ["S", 0.4974, 0.1571, 0.1303], ["W", 0.9971, 0.8244, 0.0677], ["S", 0.6636, 0.4907, 0.0052], ["S", 0.6646, 0.4914, 0.1303], ["W", 0.9974, 0.3242, 0.0678], ["S", 0.6631, 0.9901, 0.0046], ["S", 0.6656, 0.9912, 0.1295], ["Y", 0.2875, 0.0451, 0.3566], ["O", 0.826, 0.6035, 0.307], ["O", 0.8375, 0.4945, 0.4046], ["O", 0.0858, 0.2763, 0.5309], ["O", 0.9439, 0.6043, 0.7947], ["Ta", 0.368, 0.1558, 0.4891], ["O", 0.7364, 0.1343, 0.2999], ["O", 0.2507, 0.2578, 0.4475], ["Ta", 0.39, 0.3676, 0.3854], ["Ta", 0.178, 0.375, 0.4685], ["O", 0.0379, 0.2729, 0.7271], ["O", 0.662, 0.8225, 0.4507], ["Ta", 0.7798, 0.9083, 0.3869], ["Y", 0.0013, 0.4589, 0.7224], ["O", 0.2486, 0.9459, 0.4392], ["O", 0.633, 0.1847, 0.7056], ["O", 0.5474, 0.4859, 0.6326], ["O", 0.5703, 0.5293, 0.4186], ["O", 0.7574, 0.2427, 0.4517], ["Ta", 0.5137, 0.8446, 0.8497], ["O", 0.6045, 0.6086, 0.5343], ["O", 0.4867, 0.9916, 0.8627], ["Ta", 0.9143, 0.734, 0.6592], ["Y", 0.606, 0.1539, 0.7946], ["O", 0.6762, 0.9962, 0.7962], ["O", 0.9582, 0.3925, 0.8869], ["O", 0.5566, 0.4036, 0.74], ["O", 0.0936, 0.8799, 0.3275], ["O", 0.3535, 0.4354, 0.7143], ["O", 0.4153, 0.7461, 0.3387], ["Ta", 0.7386, 0.5752, 0.3759], ["O", 0.6361, 0.2942, 0.5987], ["O", 0.7701, 0.1145, 0.5565], ["O", 0.5239, 0.6284, 0.7716], ["Ta", 0.04, 0.9837, 0.5754], ["O", 0.2542, 0.3723, 0.8039], ["O", 0.5277, 0.7208, 0.6643], ["O", 0.0116, 0.7947, 0.2207], ["O", 0.6937, 0.8591, 0.8712], ["O", 0.9369, 0.0844, 0.3894], ["O", 0.8786, 0.616, 0.8866], ["O", 0.8573, 0.1163, 0.6514], ["Ta", 0.3761, 0.7641, 0.6585], ["O", 0.5256, 0.9563, 0.6303], ["O", 0.9673, 0.1521, 0.8502], ["O", 0.8844, 0.9788, 0.7475], ["O", 0.0483, 0.8168, 0.5914], ["Ta", 0.1005, 0.3559, 0.8538], ["O", 0.7053, 0.8606, 0.3201], ["Ta", 0.2193, 0.568, 0.3262], ["O", 0.9286, 0.3881, 0.5422], ["O", 0.4259, 0.3191, 0.843], ["O", 0.3922, 0.7531, 0.7916], ["Ta", 0.0093, 0.112, 0.6972], ["O", 0.0696, 0.6378, 0.4939], ["Ta", 0.2232, 0.7645, 0.4495], ["O", 0.0276, 0.3894, 0.4392], ["O", 0.3179, 0.5191, 0.2756], ["O", 0.7629, 0.6681, 0.7081], ["O", 0.0022, 0.3975, 0.635], ["Y", 0.8704, 0.2371, 0.3705], ["Ta", 0.948, 0.2433, 0.5876], ["O", 0.0836, 0.1506, 0.62], ["O", 0.1391, 0.5113, 0.8032], ["O", 0.2863, 0.4671, 0.3925], ["O", 0.7532, 0.4751, 0.5084], ["O", 0.1728, 0.6683, 0.3872], ["O", 0.6626, 0.3184, 0.8596], ["Ta", 0.0298, 0.7766, 0.8347], ["O", 0.4003, 0.7055, 0.8995], ["O", 0.1697, 0.881, 0.7861], ["O", 0.3637, 0.1079, 0.6573], ["Ta", 0.5196, 0.688, 0.4951], ["O", 0.4448, 0.0123, 0.3243], ["O", 0.3981, 0.1318, 0.7691], ["O", 0.297, 0.2413, 0.3326], ["O", 0.4398, 0.2249, 0.4166], ["O", 0.268, 0.6996, 0.5997], ["O", 0.1547, 0.8128, 0.8926], ["O", 0.5595, 0.4488, 0.3305], ["O", 0.3239, 0.5365, 0.4991], ["O", 0.2161, 0.4113, 0.9076], ["O", 0.2491, 0.6, 0.7044], ["O", 0.8346, 0.7634, 0.3951], ["Ta", 0.5426, 0.1378, 0.6432], ["O", 0.8892, 0.952, 0.5373], ["Ta", 0.6304, 0.4594, 0.569], ["Ta", 0.8345, 0.9791, 0.8211], ["O", 0.1468, 0.656, 0.2794], ["Y", 0.7092, 0.9157, 0.608], ["O", 0.0697, 0.9142, 0.6922], ["O", 0.0137, 0.6389, 0.6762], ["O", 0.8353, 0.3316, 0.7841], ["O", 0.325, 0.8749, 0.7019], ["O", 0.0524, 0.4001, 0.3289], ["O", 0.8777, 0.8853, 0.6364], ["O", 0.5393, 0.8951, 0.2414], ["O", 0.8145, 0.5884, 0.6052], ["Y", 0.0381, 0.5952, 0.5864], ["Ta", 0.5616, 0.5632, 0.7025], ["Ta", 0.8475, 0.4392, 0.8451], ["O", 0.4702, 0.0756, 0.5116], ["O", 0.1981, 0.1515, 0.7331], ["Y", 0.6211, 0.0197, 0.4826], ["Ta", 0.8742, 0.4264, 0.4744], ["O", 0.4017, 0.7945, 0.4636], ["O", 0.6617, 0.0063, 0.391], ["Ta", 0.0182, 0.7275, 0.2832], ["Ta", 0.3222, 0.5604, 0.7672], ["Ta", 0.2508, 0.9926, 0.7215], ["O", 0.4614, 0.3208, 0.5296], ["O", 0.9329, 0.8741, 0.837], ["O", 0.1961, 0.0621, 0.5285], ["O", 0.5525, 0.8237, 0.5441], ["Ta", 0.3737, 0.3, 0.7705], ["Ta", 0.5515, 0.9256, 0.3172], ["H", 0.4124, 0.5897, 0.2662], ["H", 0.7554, 0.1549, 0.2625], ["H", 0.5567, 0.4132, 0.2951], ["H", 0.4658, 0.8918, 0.2194], ["H", 0.3457, 0.6052, 0.9075], ["H", 0.5088, 0.3168, 0.8564], ["H", 0.2563, 0.871, 0.8897], ["H", 0.8773, 0.6247, 0.9251]]}, "structure_after_r2scan": {"lattice_angstrom": [[10.97, 0.0, 0.0], [-5.485, 9.5, 0.0], [0.0, 0.0, 25.023]], "sites_fractional": [["W", 0.1708, 0.6652, 0.0668], ["S", 0.8361, 0.3312, 0.0036], ["S", 0.8359, 0.3309, 0.129], ["W", 0.3365, 0.9987, 0.0661], ["S", 0.0039, 0.6652, 0.0044], ["S", 0.0028, 0.664, 0.1283], ["W", 0.1705, 0.1652, 0.0661], ["S", 0.837, 0.8314, 0.0028], ["S", 0.8365, 0.8323, 0.1286], ["W", 0.3362, 0.498, 0.0664], ["S", 0.0043, 0.1663, 0.0032], ["S", 0.003, 0.1645, 0.1285], ["W", 0.5039, 0.832, 0.0659], ["S", 0.1697, 0.5002, 0.0046], ["S", 0.1699, 0.4982, 0.1296], ["W", 0.5033, 0.3314, 0.0665], ["S", 0.17, 0.9985, 0.0032], ["S", 0.1698, 0.9985, 0.1289], ["W", 0.6703, 0.6654, 0.0659], ["S", 0.3378, 0.3319, 0.0039], ["S", 0.3365, 0.3314, 0.1292], ["W", 0.8368, 0.9982, 0.0654], ["S", 0.5024, 0.6642, 0.0033], ["S", 0.5037, 0.6654, 0.1288], ["W", 0.6696, 0.1644, 0.0659], ["S", 0.3367, 0.8317, 0.0035], ["S", 0.3376, 0.8326, 0.129], ["W", 0.8358, 0.4974, 0.0662], ["S", 0.5029, 0.1651, 0.0033], ["S", 0.5034, 0.1645, 0.129], ["W", 0.0031, 0.8323, 0.0663], ["S", 0.6694, 0.4977, 0.0034], ["S", 0.6702, 0.499, 0.1289], ["W", 0.0034, 0.3321, 0.0663], ["S", 0.6698, 0.9983, 0.0027], ["S", 0.6713, 0.9986, 0.1283], ["Y", 0.2761, 0.0455, 0.3605], ["O", 0.8164, 0.6112, 0.3128], ["O", 0.8228, 0.4878, 0.4078], ["O", 0.0829, 0.2942, 0.5342], ["O", 0.9538, 0.5954, 0.7897], ["Ta", 0.3528, 0.1575, 0.4944], ["O", 0.7233, 0.1274, 0.3033], ["O", 0.2372, 0.257, 0.4509], ["Ta", 0.3817, 0.3693, 0.3895], ["Ta", 0.169, 0.3797, 0.4696], ["O", 0.0435, 0.2753, 0.736], ["O", 0.6629, 0.8319, 0.4575], ["Ta", 0.7732, 0.9108, 0.3915], ["Y", 0.0098, 0.4604, 0.7244], ["O", 0.2331, 0.9449, 0.4433], ["O", 0.6616, 0.2036, 0.6948], ["O", 0.5567, 0.4839, 0.6401], ["O", 0.5577, 0.5387, 0.4236], ["O", 0.7428, 0.2375, 0.4578], ["Ta", 0.5274, 0.8509, 0.8285], ["O", 0.6013, 0.6193, 0.5422], ["O", 0.484, 0.9849, 0.8449], ["Ta", 0.9147, 0.721, 0.6546], ["Y", 0.6201, 0.1629, 0.7842], ["O", 0.692, 0.9969, 0.7856], ["O", 0.9556, 0.3723, 0.8865], ["O", 0.5675, 0.4038, 0.7497], ["O", 0.0837, 0.884, 0.3297], ["O", 0.3696, 0.4408, 0.7237], ["O", 0.4036, 0.737, 0.34], ["Ta", 0.7307, 0.5787, 0.3814], ["O", 0.6271, 0.2961, 0.5918], ["O", 0.7209, 0.1161, 0.5781], ["O", 0.5422, 0.6403, 0.7787], ["Ta", 0.0359, 0.9849, 0.5859], ["O", 0.27, 0.3685, 0.8104], ["O", 0.5353, 0.7091, 0.6718], ["O", 0.9947, 0.795, 0.2234], ["O", 0.6908, 0.8673, 0.8668], ["O", 0.927, 0.0894, 0.3925], ["O", 0.9149, 0.6184, 0.8843], ["O", 0.8588, 0.0997, 0.6568], ["Ta", 0.373, 0.747, 0.6713], ["O", 0.5217, 0.9339, 0.6461], ["O", 0.9795, 0.1398, 0.8508], ["O", 0.9059, 0.9743, 0.7472], ["O", 0.0431, 0.8062, 0.5859], ["Ta", 0.106, 0.3445, 0.8567], ["O", 0.6947, 0.8553, 0.3257], ["Ta", 0.2033, 0.5664, 0.3268], ["O", 0.9067, 0.3744, 0.5466], ["O", 0.4122, 0.2642, 0.8449], ["O", 0.4131, 0.7714, 0.7648], ["Ta", 0.0213, 0.124, 0.7007], ["O", 0.0662, 0.6278, 0.4967], ["Ta", 0.2128, 0.7648, 0.4516], ["O", 0.012, 0.3866, 0.4422], ["O", 0.2918, 0.5099, 0.2747], ["O", 0.7792, 0.6685, 0.7111], ["O", 0.0039, 0.3804, 0.6368], ["Y", 0.8533, 0.2375, 0.3738], ["Ta", 0.9348, 0.226, 0.5897], ["O", 0.0931, 0.1648, 0.6242], ["O", 0.1481, 0.5067, 0.8083], ["O", 0.27, 0.4615, 0.394], ["O", 0.747, 0.4865, 0.5098], ["O", 0.1652, 0.6715, 0.3887], ["O", 0.6712, 0.3166, 0.8551], ["Ta", 0.0368, 0.776, 0.8243], ["O", 0.3931, 0.6742, 0.8642], ["O", 0.1314, 0.8849, 0.7664], ["O", 0.3876, 0.0914, 0.6466], ["Ta", 0.5156, 0.6896, 0.499], ["O", 0.4322, 0.0033, 0.3342], ["O", 0.4052, 0.1227, 0.7559], ["O", 0.2965, 0.2459, 0.3354], ["O", 0.4279, 0.2257, 0.4224], ["O", 0.2767, 0.678, 0.6094], ["O", 0.1884, 0.8365, 0.8715], ["O", 0.5533, 0.4515, 0.3367], ["O", 0.3194, 0.5412, 0.4998], ["O", 0.2142, 0.3949, 0.9122], ["O", 0.2432, 0.5723, 0.7107], ["O", 0.8288, 0.7661, 0.4027], ["Ta", 0.5767, 0.1331, 0.6323], ["O", 0.8982, 0.0238, 0.5547], ["Ta", 0.623, 0.4593, 0.5716], ["Ta", 0.846, 0.972, 0.8202], ["O", 0.1347, 0.6586, 0.2812], ["Y", 0.695, 0.9021, 0.614], ["O", 0.0802, 0.9489, 0.6675], ["O", 0.0239, 0.6375, 0.674], ["O", 0.8459, 0.3275, 0.783], ["O", 0.2853, 0.8486, 0.6966], ["O", 0.0344, 0.4016, 0.3324], ["O", 0.8486, 0.8403, 0.6238], ["O", 0.526, 0.8983, 0.2455], ["O", 0.8149, 0.57, 0.6078], ["Y", 0.0535, 0.588, 0.588], ["Ta", 0.5773, 0.5699, 0.7094], ["Ta", 0.8579, 0.4349, 0.8448], ["O", 0.4544, 0.0758, 0.5172], ["O", 0.2119, 0.1599, 0.7287], ["Y", 0.6012, 0.0145, 0.4861], ["Ta", 0.8619, 0.4227, 0.4796], ["O", 0.3929, 0.8, 0.4654], ["O", 0.6501, 0.0028, 0.3952], ["Ta", 0.0059, 0.7306, 0.2854], ["Ta", 0.3334, 0.5599, 0.7756], ["Ta", 0.2581, 0.0013, 0.706], ["O", 0.4484, 0.3262, 0.5323], ["O", 0.9205, 0.8522, 0.8381], ["O", 0.1793, 0.0627, 0.5337], ["O", 0.5455, 0.8302, 0.5463], ["Ta", 0.38, 0.2904, 0.7731], ["Ta", 0.5395, 0.9189, 0.321], ["H", 0.3813, 0.5731, 0.2587], ["H", 0.7431, 0.1442, 0.2657], ["H", 0.5511, 0.4194, 0.3007], ["H", 0.4468, 0.8666, 0.2215], ["H", 0.3814, 0.61, 0.8932], ["H", 0.5024, 0.282, 0.86], ["H", 0.2888, 0.904, 0.8669], ["H", 0.9373, 0.6355, 0.9224]]}, "definitions": "The barrier for holes is the channel's valence edge less the insulator's, and that for electrons is the insulator's conduction edge less the channel's. By our own rule, the glass's valence edge passes over one filled level for every 20 anions, which in oxides usually puts it 0.2 to 0.7 eV under the highest, and with nitrogen can put it further. Its conduction edge passes over up to as many empty levels that are spread over fewer than ten atoms.", "run_times": ["r²SCAN and HSE06 on the channel in our DFT code, 2 runs (3 to 12 atoms): 22 to 28 s each on 16 vCPUs (AMD EPYC, Intel Xeon).", "melt, quench and vibrations of the glass with PET-MAD, 6 runs (99 atoms): 1,159 to 2,492 s each on 4 vCPUs (AMD EPYC, Intel Xeon).", "r²SCAN relaxation of the glass in our DFT code, 6 runs (99 atoms): 208 to 518 s each on 16 vCPUs (AMD EPYC, Intel Xeon).", "levels of the glass in our DFT code, once with HSE06 and twice with dielectric-dependent PBE0, 6 runs (99 atoms): 199 to 825 s each on 16 vCPUs (AMD EPYC, Intel Xeon).", "melt and quench of the film with PET-MAD, 16 runs (124 atoms): 1,203 to 2,579 s each on 4 vCPUs (AMD EPYC, Intel Xeon).", "relaxation of the sheet on the film with PET-MAD and D3, 16 runs (160 atoms): 367 to 577 s each on 4 vCPUs (AMD EPYC, Intel Xeon).", "r²SCAN+rVV10 relaxation of the stack in our DFT code, 16 runs (160 atoms): 64 to 126 s each on 16 vCPUs (AMD EPYC, Intel Xeon)."]}